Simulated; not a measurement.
{"formula": "CsAgUSe3", "space_group": "Cmcm", "property": "orbital make-up of the electronic states", "method": {"name": "r²SCAN+rVV10, with Löwdin's projections of the states", "program": "our DFT code", "known_error": "In our tests on 61 crystals, our DFT code and VASP agreed within 0.05 eV on a centre and 1 point on a share nine times in ten, but another choice of orbitals often changes a share by 10 to 60% of itself, and typically moves a centre by 0.1 eV, or by 0.3 for an early metal's d and 0.7 for a metal's p."}, "notes": ["Our DFT code projects the states on free atoms' orbitals, made orthogonal by Löwdin's method, and our own script averages over energy, so counts and shares are approximate.", "A shell's centre is the mean energy of the middle 80% of its filled states, over all its element's atoms, and its marks are the means around their 10% and 90% points. Its count includes its share of the bonds, so a formally empty shell has one too.", "Energies are from the valence-band top, and states are counted down to −12 eV, or −17 for Cs 5p, U 6d and Se 4p. A shell may have gaps between its marks, so its centre is a mean and needn't be a level. Weight in a distant band can pull a mark far out, and the centre too.", "In reality the 5f states of U are much changed by spin–orbit coupling and by correlation, which are left out, so their figures are only a rough guide.", "The shares of the highest filled and the lowest empty state are means over any states that are degenerate with them. Those within 0.3 eV can differ, since a flatter band nearby can outweigh that state.", "The rest of the states lies in shells that aren't named, such as most elements' outer s, or in no orbital, as between the atoms. Most metals' empty p shells aren't projected on, so their neighbours' counts and shares take in part of that weight.", "The empty d shell of Cs isn't projected on, so the other atoms' shares take in part of that weight.", "The d shell of U is wide enough to take in part of the neighbours' states, so its weight in the filled states can be too high.", "These states are calculated without spin–orbit coupling, which would split Cs 5p and Se 4p, and could mix or swap the make-up of the band edges.", "The remaining notes are on the crystal's structure and ground state.", "A partly filled 5f shell has several states in r²SCAN, and a calculation can end in one that is up to 0.1 eV per atom above the lowest, with another gap and another ranking of the magnetic orders.", "The ground state's moments on uranium are the spins alone, without the orbital moments that spin–orbit coupling brings. The real moments on uranium, and their order, may be quite different, or they may vanish.", "r²SCAN puts the filled 5f levels of uranium too high and the empty ones too low, so the real gap may be much wider than r²SCAN's.", "The ground state's two gaps alone don't show whether spin–orbit coupling has inverted the bands.", "With spin–orbit coupling a gap in r²SCAN+rVV10 is usually too narrow, unless the bands are inverted, so it needn't be nearer the real one than the gap without.", "r²SCAN+rVV10 can choose the wrong magnetic order, or give one to a crystal that really has none."], "caution": "The crystal's structure or ground state is in some doubt; see the notes after the results.", "values": {"filled_shells": {"Cs 5p": {"electrons_per_atom": 6.0, "centre_eV": -8.8, "lower_mark_eV": -9.1, "upper_mark_eV": -8.6}, "Ag 4d": {"electrons_per_atom": 9.7, "centre_eV": -4.48, "lower_mark_eV": -5.1, "upper_mark_eV": -2.3}, "U 6d": {"electrons_per_atom": 2.4, "centre_eV": null, "lower_mark_eV": null, "upper_mark_eV": -2.0}, "U 5f": {"electrons_per_atom": 2.9, "centre_eV": -0.92, "lower_mark_eV": -2.3, "upper_mark_eV": -0.3}, "Se 4p": {"electrons_per_atom": 4.6, "centre_eV": -2.74, "lower_mark_eV": -4.8, "upper_mark_eV": -1.4}}, "shares_within_0.3_eV_of_the_valence_band_top_percent": {"U 5f": 76, "Se 4p": 18, "U 6d": 3, "Ag 4d": 1, "the rest": 2}, "shares_within_0.3_eV_of_the_conduction_band_bottom_percent": {"U 5f": 89, "Se 4p": 6, "U 6d": 2, "the rest": 3}, "shares_of_the_highest_filled_state_percent": {"U 5f": 72, "Se 4p": 25, "Ag 4d": 2, "the rest": 1}, "shares_of_the_lowest_empty_state_percent": {"U 5f": 94, "Se 4p": 5, "the rest": 2}, "other_spins_edge_below_the_valence_band_top_eV": 0.9, "other_spins_edge_above_the_conduction_band_bottom_eV": 0.93, "top_and_bottom_have_opposite_spins": false}, "structure": {"cell": {"a": 4.271, "b": 15.541, "c": 10.872}, "sites": [["Cs", "4c", 0, 0.2546, 0.25], ["Ag", "4c", 0, 0.5423, 0.25], ["U", "4a", 0, 0, 0], ["Se", "4c", 0, 0.9407, 0.25], ["Se", "8f", 0, 0.3795, 0.5392]], "relaxed_in": "r²SCAN+rVV10", "starting_structure": "a measured one from the Crystallography Open Database"}, "ground_state": {"method": "r²SCAN+rVV10", "program": "our DFT code", "energy_above_hull_meV_per_atom": 0, "magnetic_order": "ferromagnetic", "kind_of_order_is_decided_in_this_method": false}, "notes_on_the_results": {"notes": ["Part of U 6d lies far down, among the s bands, which pull its lower mark down to −12.9 eV, and can pull its centre too, which comes out at −4.38 eV, so neither is given as a value.", "The highest energy at which Cs 5p holds most of the states is −8.56 eV, and the next band begins 3.10 eV above that.", "The remaining notes are on the crystal's structure and ground state.", "The magnetic order is undecided, since the states that were compared may fill their orbitals differently."]}, "run_times": {"this_property": ["Our DFT code, r²SCAN+rVV10 single point with density of states (12 atoms, 147 k-points, 980-point k-mesh for the density of states, spin-polarised): 2.0 min on 16 vCPUs (AMD EPYC).", "Our DFT code, r²SCAN+rVV10 single point with density of states (12 atoms, 400 k-points, 980-point k-mesh for the density of states, spin-polarised): 7.0 min on 32 vCPUs (AMD EPYC).", "Together these used 4.2 vCPU-hours."]}}